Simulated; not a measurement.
{"formula": "Mn", "space_group": "I-43m", "property": "Raman spectrum", "method": {"name": "harmonic modes at Γ, from force constants by displacements in r²SCAN", "program": "The DFT code, with our own scripts for the modes and their symmetries", "known_error": "In our tests on 8 metals, half of 23 measured Raman lines were met within 2.1%, but three were 13 to 15% off."}, "notes": ["The lines' areas aren't calculated.", "Scattering by magnons is left out.", "The k-points can move a metal's low modes far: in our tests a denser mesh raised one by half in one metal, and made a large imaginary one real in another.", "The remaining notes are on the crystal's structure and ground state.", "A real form can lie above another if it is made at high pressure or temperature. DFT can also misrank two forms, as r²SCAN puts rutile above anatase, and hcp Co above bcc.", "r²SCAN can give a metal moments that are too large, or that the real one lacks, and can choose the wrong order.", "r²SCAN's large moments on Mn made several metals' volumes over 5% too large in our tests."], "caution": "Some of these results are doubtful; see the notes after them.", "values": {"lines_allowed_by_symmetry": 24, "strongest_line_cm-1": null, "strongest_line_percent_of_area": null, "strongest_line_efficiency_1e-9_per_cm_per_sr": null, "total_efficiency_1e-9_per_cm_per_sr": null, "lines": [{"frequency_cm-1": 77, "symmetry": "T2"}, {"frequency_cm-1": 113, "symmetry": "E"}, {"frequency_cm-1": 125, "symmetry": "T2"}, {"frequency_cm-1": 129, "symmetry": "A1"}, {"frequency_cm-1": 133, "symmetry": "T2"}, {"frequency_cm-1": 135, "symmetry": "E"}, {"frequency_cm-1": 148, "symmetry": "T2"}, {"frequency_cm-1": 161, "symmetry": "T2"}, {"frequency_cm-1": 163, "symmetry": "E"}, {"frequency_cm-1": 164, "symmetry": "A1"}, {"frequency_cm-1": 174, "symmetry": "T2"}, {"frequency_cm-1": 183, "symmetry": "T2"}, {"frequency_cm-1": 192, "symmetry": "E"}, {"frequency_cm-1": 195, "symmetry": "T2"}, {"frequency_cm-1": 213, "symmetry": "A1"}, {"frequency_cm-1": 218, "symmetry": "T2"}, {"frequency_cm-1": 224, "symmetry": "E"}, {"frequency_cm-1": 235, "symmetry": "A1"}, {"frequency_cm-1": 244, "symmetry": "E"}, {"frequency_cm-1": 247, "symmetry": "T2"}, {"frequency_cm-1": 260, "symmetry": "T2"}, {"frequency_cm-1": 263, "symmetry": "E"}, {"frequency_cm-1": 277, "symmetry": "T2"}, {"frequency_cm-1": 297, "symmetry": "A1"}], "optical_modes_by_where_symmetry_allows_them": {"Raman": "5A1 + 7E", "Raman and infrared": "12T2", "neither Raman nor infrared": "2A2 + 9T1"}}, "structure": {"cell": {"a": 9.396}, "sites": [["Mn", "2a", 0, 0, 0], ["Mn", "8c", 0.1697, 0.1697, 0.1697], ["Mn", "24g", 0.0966, 0.0966, 0.7104], ["Mn", "24g", 0.1417, 0.1417, 0.4574]], "relaxed_in": "r²SCAN", "starting_structure": "a measured one from the Crystallography Open Database"}, "ground_state": {"method": "r²SCAN", "program": "dft", "energy_above_hull_meV_per_atom": 119, "magnetic_order": "ferrimagnetic"}, "notes_on_the_results": {"notes": ["In r²SCAN the crystal has no gap, so any laser would be in resonance.", "A separate calculation of its harmonic spectrum, by frozen waves, found no imaginary mode at its own wavevectors.", "The remaining notes are on the crystal's structure and ground state.", "Its volume ends 17% larger than in the measured structure from which it began, which is beyond the usual error.", "Another structure of this formula, in space group Im-3m, lies 119 meV per atom below the crystal."]}, "run_times": {"this_property": ["r²SCAN finite-difference Γ-point phonons with their ground state (29 atoms, 6×6×6 k-mesh, spin-polarised): 70 min on 16 vCPUs (AMD EPYC)."]}}